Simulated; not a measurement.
{"formula": "Y12Ni6Pb", "space_group": "Im-3", "property": "magnetic moments under pressure", "method": {"name": "r²SCAN, from cells of slightly less and more volume with the shape and atoms relaxed, at 0 K", "program": "dft", "known_error": "In our tests of r²SCAN on three strongly magnetic metals, the net moment's fall with pressure was within 12% of the measured one in two of them, but three times too small in YFe₂, and in 29 crystals whose d ln m/d ln V was 1 or more, another meta-GGA found no magnetic order in half, and typically differed by a factor of two in the rest."}, "notes": ["The values leave out spin–orbit coupling."], "caution": "The crystal's structure or ground state is in some doubt; see the notes after the results.", "structure": {"cell": {"a": 9.753}, "sites": [["Y", "24g", 0, 0.1895, 0.3053], ["Ni", "12e", 0.1199, 0, 0.5], ["Pb", "2a", 0, 0, 0]], "relaxed_in": "r²SCAN", "starting_structure": "a calculated one from the Materials Project"}, "values": {"log_moment_slope_with_log_volume": 3.11, "hydrostatic_bulk_modulus_GPa": 59.5}, "ground_state": {"method": "r²SCAN", "program": "dft", "energy_above_hull_meV_per_atom": 0, "magnetic_order": "ferromagnetic", "kind_of_order_is_decided_in_this_method": false}, "notes_on_the_results": {"notes": ["With 2% less and more volume (steps of 0.02 in ln V), and the shape and atoms relaxed, in the same magnetic order, the pressure changes by +1.24 and −1.14 GPa, which is a bulk modulus of 59.5 GPa.", "The integral of the spin density's size, which is 0.11 μB per atom, changes by −6.53% when squeezed and by +5.92% when stretched, so d ln m/d ln V is 3.11. The net moment changes by −0.125 and +0.115 μB per formula unit.", "The remaining notes are on the crystal's structure and ground state.", "The magnetic order is undecided, since a rougher run with opposed spins, which are slight within the atomic spheres, ended near or below parallel spins and wasn't followed up. DFT often gives a metal weak moments that the real one lacks, so this one's may not be real."]}, "run_times": {"this_property": ["r²SCAN relaxation in a fixed cell, 3 runs (19 atoms, 6×6×6 k-mesh, spin-polarised): from 26 s (1 step) to 61 s (4 steps) on 16 vCPUs (AMD EPYC), summing to 2.4 min."]}}